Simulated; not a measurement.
{"formula": "CePuO4", "space_group": "R-3m", "property": "relaxed structure and formation energy", "method": {"name": "r²SCAN+U (U = 1 eV on Ce and 1 eV on Pu)", "program": "dft", "known_error": "On 18 oxides and halides of Np and Pu in our tests, each left out of the fit of its elements' energies, it missed measured formation enthalpies by 0.04 eV per atom on average, but, partly against estimated enthalpies, it put some halides 0.05 to 0.27 too low."}, "notes": ["A learned potential took the relaxation's first steps, and DFT finished it. No distortion of lower symmetry was looked for, except any that an order of spins or orbitals brings, so the crystal may be unstable against one.", "The values with spin–orbit coupling rest on a further run, with no atom moved and the spins started along c. All the others leave it out.", "The hull is built from a list of measured and predicted phases of these elements, in the same method. Most of those were relaxed by a learned potential and then loosely by DFT, which in a few left the potential's cell as it was.", "The energies of the metals with a U, and of O₂, F₂ and Cl₂, each have a shift that is fitted to measured formation enthalpies.", "The density takes Pu's mass number as 244.", "A label such as O1 counts that element's sites, in the structure's order.", "The formation energy is relative to Ce's fitted energy, Pu's fitted energy and O₂'s fitted energy.", "The moments on plutonium are the spins alone, without the orbital moment, which opposes the spin and is usually as large or larger. The real moments on plutonium, and their order, may be quite different, or they may vanish.", "Plutonium has no stable isotope, so this crystal is radioactive.", "The formation energy isn't corrected for spin–orbit coupling.", "In our tests on UO₂, CeO₂ and CeF₃, the gap in r²SCAN+U was about 1 to 3 eV too narrow (against the measured gaps in Chen and Kaltsoyannis, J. Phys. Chem. C 126, 11426, 2022; Lukens et al., Chemical Science, 2023; and Itoh et al., Journal of Luminescence, 2009).", "With spin–orbit coupling a gap in r²SCAN+U is usually too narrow, so it needn't be nearer the real one than the gap without.", "r²SCAN+U can choose the wrong magnetic order, or give one to a crystal that really has none."], "caution": "Some of these results are doubtful; see the notes after them.", "values": {"formation_energy_eV_per_atom": -3.693, "energy_above_hull_meV_per_atom": 0, "band_gap_eV": 1.39, "gap_is_direct": false, "least_direct_gap_eV": 1.62, "density_g_per_cm3": 9.33, "volume_Å3_per_atom": 13.3, "magnetic_order": "ferromagnetic", "kind_of_order_is_decided_in_this_method": false, "net_moment_μB_per_formula_unit": 4.0, "band_gap_with_spin_orbit_eV": 1.23, "dimensions_of_bonding": 3, "is_polar": false, "nearest_neighbours_Å": {"Pu–O": 2.34, "Ce–O": 2.35}, "neighbours": {"Ce": "8 O (6 at 2.35 and 2 at 2.39 Å) [CeO₈ cube]", "Pu": "8 O (6 at 2.34 and 2 at 2.36 Å) [PuO₈ cube]", "O1": "3 Pu at 2.34 Å and 1 Ce at 2.39 Å", "O2": "3 Ce at 2.35 Å and 1 Pu at 2.36 Å"}, "shortest_distances_of_other_pairs_Å": {"Ce–Ce": 3.83, "Pu–Pu": 3.83, "Ce–Pu": 3.84}, "lowest_mixture_of_other_formulas": [{"formula": "Ce2PuO6", "space_group": "P-3m1", "share_of_atoms": 0.5, "formation_energy_eV_per_atom": -3.718, "structure_is_by_analogy": true}, {"formula": "CePu2O6", "space_group": "P-3m1", "share_of_atoms": 0.5, "formation_energy_eV_per_atom": -3.666, "structure_is_by_analogy": true}], "energy_above_that_mixture_meV_per_atom": -1}, "structure": {"cell": {"a": 3.827, "c": 18.869}, "sites": [["Ce", "3a", 0, 0, 0], ["Pu", "3b", 0, 0, 0.5], ["O", "6c", 0, 0, 0.1266], ["O", "6c", 0, 0, 0.3752]], "relaxed_in": "r²SCAN+U (U = 1 eV on Ce and 1 eV on Pu)", "before_relaxation": {"source": "a calculated one from the Alexandria database", "space_group": "R-3m", "cell": {"a": 3.818, "c": 18.965}, "sites": [["Ce", "3a", 0, 0, 0], ["Pu", "3b", 0, 0, 0.5], ["O", "6c", 0, 0, 0.1275], ["O", "6c", 0, 0, 0.3771]]}}, "notes_on_the_results": {"notes": ["Through its 8 O, Ce shares edges with 6 Ce and 6 Pu. Through its 8 O, Pu shares edges with 6 Ce and 6 Pu.", "Another structure of this formula, one built by analogy in space group P4/mmm, lies 3 meV per atom above the crystal, which counts as a tie, and has nearly the same volume.", "The relaxed crystal is itself among the listed phases, one from Alexandria.", "The magnetic order is undecided, since the lowest states are too close to rank with confidence.", "The gap depends on the order: in r²SCAN+U and on the same k-points, another state, with opposed spins and no net moment, has a gap that is 0.14 eV wider.", "Occupations of the f shells' natural orbitals, out of 1 for each spin, with U = 1 eV on Ce and 1 eV on Pu: Ce, majority 0.14, 0.08, 0.06 × 2, 0.04 × 3 and minority 0.14, 0.06 × 2, 0.05, 0.04, 0.03 × 2; Pu, majority 0.99 × 3, 0.98, 0.20, 0.10 × 2 and minority 0.15, 0.07 × 2, 0.05, 0.04 × 3. These 5f orbitals are found without spin–orbit coupling, which would mix them, so the real states are combinations of them.", "The electrons with a U may settle in several states, and this is the lowest that a search found in this cell.", "The band gap is indirect, from a point near k = (0.06, 0.06, 1.5) to the zone-boundary point k = (0, 0.5, 1). Both edges of the gap belong to the majority spin. The least direct gap within one spin lies at the zone-boundary point k = (0, 0.5, 1). Here k is in the reciprocal axes of the conventional cell."]}, "run_times": {"relaxation_and_ground_state": ["The learned potential PET-OMat, first guess at the structure, which DFT may not use (6 atoms): 11 s on 4 vCPUs (AMD EPYC).", "r²SCAN+U single point, 14 runs (spin-polarised): from 12 s (6 atoms, 64 k-points, light settings) to 1.9 min (12 atoms, 256 k-points) on 4 vCPUs (Intel Xeon), summing to 9.9 min.", "r²SCAN+U single point, 3 runs (24 atoms, 64 k-points, spin-polarised, light settings): 52 to 95 s each on 16 vCPUs (Intel Xeon), summing to 3.4 min.", "r²SCAN+U search for the lowest filling of the orbitals, 2 runs (6 atoms, 32 k-points, spin-polarised, light settings): 11 to 16 s each on 4 vCPUs (Intel Xeon).", "r²SCAN+U relaxation (6 atoms, 108 k-points, spin-polarised, 7 steps): 71 s on 4 vCPUs (Intel Xeon).", "r²SCAN+U single point with band energies, 3 runs (6 atoms, spin-polarised): from 21 s (108 k-points, bands at 15 k-points) to 73 s (512 k-points, bands at 99 k-points) on 4 vCPUs (Intel Xeon), summing to 2.6 min.", "r²SCAN+U+SOC single point with band energies (6 atoms, 108 k-points, bands at 15 k-points): 74 s on 4 vCPUs (Intel Xeon).", "r²SCAN+U+SOC single point with band energies (6 atoms, 108 k-points, with a search for the band edges over many further k-points): 66 s on 16 vCPUs (Intel Xeon).", "Together these used 2.2 vCPU-hours."]}}